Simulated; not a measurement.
{"formula": "Eu2CdAs2", "space_group": "Cmc2_1", "property": "surface energy and work function", "of": {"face": "(0 1 0)", "termination": "Eu, with As at 0.37 Å beneath it as cut"}, "method": {"name": "r²SCAN+rVV10 on a slab", "program": "dft", "known_error": "In our r²SCAN tests on four faces of Fe and Ni, work functions were 0.25 to 1.0 eV too low, and Fe's mean surface energy matched measurement; other magnets' are untested."}, "notes": ["The slab was started in the crystal's magnetic order, and no other was tried at the face.", "The surface stress is rough: in our test on one face of a metal, it went from 0.8 to 1.9 N/m with the mesh and the thickness.", "The moments are sizes, for each element's outermost atoms, however deep those lie. Each is within a sphere whose radius is about 0.4 of its atom's shortest bond, so a change in that bond at the face changes the value by that alone.", "The cut breaks 12.5 Eu–As (3.03 Å) and 3.1 Eu–Cd (3.59 Å) bonds per nm², for the two new faces together.", "The slab is bare and stoichiometric. A learned potential (PET-OMat) chose its cut and starting positions, from which r²SCAN+rVV10 relaxed it. A reconstruction may have been missed, and no other thickness was tried.", "The remaining notes are on the crystal's structure and ground state.", "r²SCAN can make the volume of a compound of divalent Eu 5% too small."], "caution": "The crystal's structure or ground state is in some doubt; see the notes after the results.", "structure": {"cell": {"a": 4.386, "b": 16.641, "c": 7.298}, "sites": [["Eu", "4a", 0, 0.0332, 0], ["Eu", "4a", 0, 0.2008, 0.341], ["Cd", "4a", 0, 0.4016, 0.1616], ["As", "4a", 0, 0.1787, 0.7628], ["As", "4a", 0, 0.4361, 0.7906]], "relaxed_in": "r²SCAN+rVV10", "starting_structure": "a measured one from the Crystallography Open Database", "slab": {"atoms": 20, "thickness_A": 16.6, "surface_cell": {"a": 4.39, "b": 7.3, "gamma": 90.0}}}, "values": {"surface_energy_J_per_m2": 0.95, "work_function_eV": 2.6, "tensile_surface_stress_averaged_over_directions_N_per_m": 0.0, "outer_atoms_move_out_from_slab_middle_A": {"Eu": -0.23}, "moment_within_spheres_of_topmost_atoms_μB": {"Eu": 6.91}, "their_moment_within_spheres_in_the_crystal_μB": {"Eu": 6.85}}, "ground_state": {"method": "r²SCAN+rVV10", "program": "dft", "energy_above_hull_meV_per_atom": 0, "magnetic_order": "ferromagnetic"}, "notes_on_the_results": {"notes": ["The remaining notes are on the crystal's structure and ground state.", "Its volume ends 5% smaller than in the measured structure from which it began, which is beyond the usual error.", "r²SCAN puts europium's filled 4f states too high, which often closes a gap, and then makes its magnetic order unreliable. In that functional the crystal's electrons nearly fill whole bands, so the real one may well be a semiconductor.", "r²SCAN+rVV10 can choose the wrong magnetic order in a metal."]}, "run_times": {"this_property": ["The learned potential PET-OMat, first guess at the structure, which DFT may not use (10 atoms): 13 s on 4 vCPUs (AMD EPYC).", "The learned potential PET-OMat, screening and relaxations of candidate slabs, 3 runs (at most 96 atoms): from 24 s (1 face) to 2.6 min (13 faces) on 16 vCPUs, summing to 3.9 min.", "r²SCAN+rVV10 relaxation in a fixed cell, 4 runs (spin-polarised, cell with vacuum): from 2.2 min (50 atoms, 15 k-points, 5 steps) to 19 min (40 atoms, 25 k-points, 8 steps) on 16 vCPUs, summing to 28 min.", "r²SCAN+rVV10 single point, 8 runs (spin-polarised): from 57 s (10 atoms, 819 k-points) to 5.8 min (20 atoms, 441 k-points) on 16 vCPUs, summing to 24 min.", "Together these used 15 vCPU-hours.", "These runs were for 4 cuts of its faces together."]}}